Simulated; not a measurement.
{"formula": "BaRh2Zn3", "space_group": "Cmcm", "property": "plasma frequency and Fermi velocity", "method": {"name": "r²SCAN", "program": "The DFT code and BoltzTraP2 26.3.1", "known_error": "In our tests on 28 metals, its plasma frequencies missed the measured ones by 13% in the median and were mostly too high, most of all in the magnets Fe and FeSn, at 1.7 and 2.6 times the measured."}, "notes": ["BoltzTraP2 interpolated the bands from 1053 irreducible k-points. The sums over the Fermi surface are at 300 K, without spin–orbit coupling. The plasma frequency is Drude's, unscreened. All electrons are taken to have one mean free path λ, which isn't calculated. Correlations that make electrons heavier are left out."], "structure": {"cell": {"a": 10.286, "b": 7.83, "c": 5.772}, "sites": [["Ba", "4c", 0, 0.1592, 0.25], ["Rh", "8e", 0.303, 0, 0], ["Zn", "4c", 0, 0.5672, 0.25], ["Zn", "8g", 0.2022, 0.7709, 0.25]], "relaxed_in": "r²SCAN", "starting_structure": "a calculated one from the Open Quantum Materials Database"}, "values": {"plasma_frequency_eV": 2.49, "rms_fermi_velocity_1e5_m_per_s": 3.57, "resistivity_times_mean_free_path_1e-16_ohm_m2": 30.9, "lowest_plasma_frequency_eV": 1.77, "highest_plasma_frequency_eV": 3.09, "resistivity_times_mean_free_path_along_best_axis_1e-16_ohm_m2": 22.1, "resistivity_times_mean_free_path_along_worst_axis_1e-16_ohm_m2": 51.9}, "ground_state": {"method": "r²SCAN", "program": "dft", "energy_above_hull_meV_per_atom": 0, "magnetic_order": "none"}, "notes_on_the_results": {"notes": ["The plasma frequency is 3.09 eV along b, 2.43 along c and 1.77 along a, with a root mean square of 2.49. On their own k-mesh, these sums have 0.36 states per eV and atom at the Fermi level.", "The resistivity times λ is 22.1 × 10⁻¹⁶ Ω m² along b, 30.8 along c and 51.9 along a, with a harmonic mean of 30.9."]}, "run_times": {"this_property": ["r²SCAN single point with band energies, 7 runs (12 atoms, 192 k-points): from 12 s (bands at 63 k-points) to 37 s (bands at 1,053 k-points) on 16 vCPUs (AMD EPYC), summing to 2.9 min.", "BoltzTraP2, band interpolation and Boltzmann transport, 4 runs (12 atoms): from 3 s (7 bands, 63 irreducible k-points) to 9 s (8 bands, 1,053 irreducible k-points) on 4 vCPUs (AMD EPYC), summing to 20 s.", "Together these used 48 vCPU-minutes."]}}